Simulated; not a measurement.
{"subject": "Segregation of Sn in place of Ni to the (011) twin boundary of NiSi (MnP type)", "series": ["Guests in place of Ni at the (011) twin boundary of NiSi (MnP type), in which the guest changes", "Sn in place of Ni at the grain boundaries of NiSi (MnP type), in which the boundary changes"], "method": "Plane-wave PAW r²SCAN, at a cutoff of 480 eV, with no spin–orbit coupling, zero-point energy or entropy. The periodic cell has 160 sites and one guest for every 0.66 nm² of the boundary, 8.3 Å from its images. Its size is fixed, and its second boundary, whose atoms are held, is 14.4 Å away. The learned potential PET-MAD proposed forms at the boundary from 36 starts. r²SCAN relaxed 5 of those forms, mostly the likeliest to be lowest. The perfect crystal, in a cell of 96 sites, was searched likewise. Throughout, the perfect crystal included, the guest replaces one Ni atom. It may prefer another sort of site, which isn't compared here. A guest beside a vacancy wasn't tried, and a large one may lie lower there. Relaxations ran to 0.015 eV/Å, looser than the program's default, on 6 k-points with a Gaussian smearing of 0.25 eV. Each energy is a single point on 31 k-points, at a smearing of 0.15 eV, with a search for lower electronic states, extrapolated to no smearing. In those the program solves a few k-points and interpolates to the rest, which isn't its default, and the search's trials take a coarser mesh. The other cells' meshes are about as dense. The other methods are such single points on r²SCAN's lowest structures, scaled to their own volume of NiSi: PBEsol (360 eV, lengths × 0.9978) and RPBE (360 eV, lengths × 1.0162). Neighbours are an element's atoms up to 1.25 times as far as its nearest. A segregation energy is a form's energy less that of the guest's lowest form in the perfect crystal, so a negative one means that the boundary binds it. Whether the guest would dissolve or precipitate isn't tested.", "known_errors": "In our tests on 6 cases in conducting compounds, twice the area moved the lowest segregation energy by 0.03 eV on average (3% of the mean size, and at most 0.05 eV), and the change in the work of separation by 0.02 eV on average (2% of the mean size, and at most 0.03 eV). Harder searches on other potentials found a form over 0.05 eV lower, in the bulk or at the boundary, in 1 of 20 random cases, and on the faces in 1 of 20. The wider cells were of NiAl, RuAl and TiN, the searches were in those, ZrN and TaN, and neither had a silicide or an antisite.", "lab_check": "Too few measurements could be compared to pass or fail our segregation energies in conducting compounds. Against the only one, a loosely measured free energy in NiAl, r²SCAN bound the guest too strongly, by 438% of the measured size.", "clean_boundary": {"method": "r²SCAN", "crystal": "MnP type", "disorientation_deg": 62.13, "energy_J_m2": 0.279, "excess_volume_A": 0.04, "work_of_separation_J_m2": 3.16, "roomiest_hole_radius_A": 1.95, "roomiest_hole_radius_in_the_bulk_A": 1.93, "repeat_in_coincidence_cells": 1, "found_by": "A search of 854 trials on interatomic potentials, ranked by the learned PET-MAD, varied the grains' slide, the boundary's number of atoms and its repeat, at the crystal's composition. r²SCAN relaxed the lowest candidates, and this is the lowest of those that ended soundly, or the simplest that ties with it."}, "in_the_perfect_crystal": [{"form": "in place of Ni", "r²SCAN": {"site_without_the_guest": {"neighbours": "6 Si at a mean 2.34 Å and 4 Ni at a mean 2.67 Å", "Voronoi_volume_A3": 11.5}, "guest_to_neighbours_A": {"Si": [2.55, 2.58, 2.58, 2.64, 2.64, 2.73], "Ni": [2.6, 2.65, 2.71, 2.71]}, "guest_Voronoi_volume_A3": 14.4, "largest_move_of_the_host_A": 0.36, "guest_Bader_charge_e": 0.35}}], "at_the_boundary": [{"form": "in place of Ni, on the plane (the roomiest site)", "such_places_per_nm2": 6.02, "r²SCAN": {"site_without_the_guest": {"neighbours": "6 Si at a mean 2.39 Å and 5 Ni at a mean 2.74 Å", "Voronoi_volume_A3": 12.0}, "guest_to_neighbours_A": {"Ni": [2.6, 2.6, 2.64, 2.97, 2.98], "Si": [2.6, 2.6, 2.62, 2.62, 2.78, 2.78]}, "guest_Voronoi_volume_A3": 15.0, "largest_move_of_the_host_A": 0.32, "guest_Bader_charge_e": 0.41, "segregation_energy_eV": -0.93}}, {"form": "in place of Ni, 2.7 Å from the plane", "such_places_per_nm2": 12.05, "r²SCAN": {"site_without_the_guest": {"neighbours": "6 Si at a mean 2.33 Å and 5 Ni at a mean 2.80 Å", "Voronoi_volume_A3": 11.6}, "guest_to_neighbours_A": {"Si": [2.52, 2.61, 2.67, 2.69, 2.7, 2.71], "Ni": [2.61, 2.67, 2.76, 2.92, 2.94]}, "guest_Voronoi_volume_A3": 15.1, "largest_move_of_the_host_A": 0.53, "guest_Bader_charge_e": 0.41, "segregation_energy_eV": -0.22}}, {"form": "in place of Ni, 3.1 Å from the plane", "such_places_per_nm2": 12.05, "r²SCAN": {"site_without_the_guest": {"neighbours": "6 Si at a mean 2.33 Å and 4 Ni at a mean 2.68 Å", "Voronoi_volume_A3": 11.5}, "guest_to_neighbours_A": {"Si": [2.56, 2.56, 2.57, 2.59, 2.68, 2.81], "Ni": [2.59, 2.61, 2.77, 2.85]}, "guest_Voronoi_volume_A3": 14.8, "largest_move_of_the_host_A": 0.56, "guest_Bader_charge_e": 0.37, "segregation_energy_eV": -0.19}}, {"form": "in place of Ni, on the plane (the tightest site)", "such_places_per_nm2": 6.02, "r²SCAN": {"site_without_the_guest": {"neighbours": "6 Si at a mean 2.30 Å and 5 Ni at a mean 2.80 Å", "Voronoi_volume_A3": 11.2}, "guest_to_neighbours_A": {"Si": [2.54, 2.54, 2.59, 2.59, 2.7, 2.7], "Ni": [2.67, 2.69, 2.69, 3.24, 3.24]}, "guest_Voronoi_volume_A3": 15.0, "largest_move_of_the_host_A": 0.38, "guest_Bader_charge_e": 0.24, "segregation_energy_eV": -0.16}}], "lowest_form": {"segregation_energy_eV": {"r²SCAN": -0.93, "PBEsol": -0.91, "RPBE": -0.82}, "agreement": "The methods agree on the sign. In r²SCAN, PBEsol and RPBE the boundary binds the guest. They span 0.11 eV, or 12% of the largest."}, "cohesion": {"method": "The cell is parted at the weakest cut that was found for the clean boundary (others may be as weak) by 13 Å of vacuum, with a dipole correction, and relaxed. The change in the work of separation is the guest's energy on the faces less that in its lowest form at the boundary (Rice and Wang's measure), so a positive one strengthens it and a negative one embrittles it. This is ideal brittle parting, with no plasticity, and it matters only as far as the guest gathers there. r²SCAN relaxed 3 of the potential's forms on the faces.", "lab_check": "Too few measurements could be compared to pass or fail our changes to cohesion in conducting compounds. r²SCAN had the right sign for 0 of 2 guests that mechanical tests find to strengthen NiAl's boundaries, or for 2 of 2 with the guest left where the cut finds it. No other compound was checked.", "with_the_guest_in_its_lowest_form_on_or_just_under_either_face": {"form": "0.9 Å beyond the outermost plane of a face that ends in Si, with one Ni site left empty 1.9 Å away", "r²SCAN": {"site_without_the_guest": {"neighbours": "5 Si at a mean 2.28 Å and 4 Ni at a mean 2.76 Å"}, "guest_off_that_site_A": 1.92, "guest_to_neighbours_A": {"Ni": [2.79, 2.98], "Si": [2.81, 2.86, 2.9, 2.91, 3.47]}, "largest_move_of_the_host_A": 0.41, "guest_Bader_charge_e": 0.38, "change_in_work_function_eV": -0.15, "segregation_energy_eV": -3.88}, "change_in_work_of_separation_eV_per_guest": {"r²SCAN": -2.95, "PBEsol": -2.93, "RPBE": -2.71}, "at_this_coverage": {"r²SCAN": {"J_m2": -0.71, "percent_of_the_clean_work": -22.5}}, "agreement": "The methods agree on the sign. In r²SCAN, PBEsol and RPBE it lowers the work of separation of the boundary. They span 0.24 eV, or 8% of the largest."}, "with_the_guest_left_where_that_cut_finds_it": {"form": "0.8 Å beyond the outermost plane of a face that ends in Si, with one Ni site left empty 2.0 Å away", "r²SCAN": {"site_without_the_guest": {"neighbours": "5 Si at a mean 2.30 Å and 4 Ni at a mean 2.67 Å"}, "guest_off_that_site_A": 2.04, "guest_to_neighbours_A": {"Ni": [2.64, 2.84], "Si": [2.81, 2.88, 2.9, 2.91, 3.25]}, "largest_move_of_the_host_A": 0.22, "guest_Bader_charge_e": 0.42, "change_in_work_function_eV": -0.23, "segregation_energy_eV": -3.8}, "change_in_work_of_separation_eV_per_guest": {"r²SCAN": -2.86, "PBEsol": -2.85, "RPBE": -2.6}, "at_this_coverage": {"r²SCAN": {"J_m2": -0.69, "percent_of_the_clean_work": -21.8}}, "agreement": "The methods agree on the sign. In r²SCAN, PBEsol and RPBE it lowers the work of this parting, which isn't the easiest. They span 0.26 eV, or 9% of the largest."}}, "structure": {"about": "The lowest form at the boundary, relaxed in r²SCAN, in Å, from the guest outwards. The boundary is normal to z.", "cell": [[5.111, 6.496, 0.0], [-5.111, 6.496, 0.0], [0.0, 0.0, 28.746]], "atoms": "Sn 0.00 0.00 0.00; Ni -2.53 -0.57 -0.01; Ni 2.53 -0.57 0.00; Si -1.82 1.49 1.11; Si 1.82 1.49 -1.12; Si 1.01 -2.15 -1.12; Si -1.01 -2.15 1.11; Ni 0.00 2.64 0.00; Si 1.74 -0.23 2.16; Si -1.74 -0.23 -2.16; Ni -0.04 1.10 2.76; Ni 0.04 1.09 -2.78; Ni 0.05 -1.58 3.08; Ni -0.05 -1.58 -3.09; Si 0.97 3.03 1.99; Si -0.97 3.03 -2.00; Si 3.43 1.33 0.97; Si -3.43 1.33 -0.98; Ni 0.00 -3.91 0.00; Si -3.52 -0.25 1.99; Si 3.52 -0.25 -2.00; Si 1.02 -3.47 1.97; Ni -2.51 3.27 -0.01; Ni 2.51 3.27 -0.01; Si -1.02 -3.47 -1.98; Si -1.62 -0.28 3.90; Si 1.63 -0.29 -3.91; Ni 2.54 1.68 3.12; Ni -2.54 1.68 -3.13; Ni -2.52 -2.17 2.84; Ni 2.52 -2.18 -2.84; Ni 2.65 -2.18 2.81; Ni -2.60 1.66 3.19; Ni -2.65 -2.19 -2.81; Ni 2.60 1.65 -3.20; Si -0.89 4.62 0.98; Si 0.89 4.62 -0.98; Si -0.89 2.96 3.92; Si 0.89 2.96 -3.93; Si 0.92 1.34 4.86; Si -0.92 1.34 -4.87; Si 3.53 -0.26 3.92; Si -3.53 -0.26 -3.93; Si -0.89 -3.52 3.90; Si 0.89 -3.52 -3.91; Si 1.64 -1.91 4.86; Si -1.64 -1.91 -4.86; Ni -0.03 -0.61 5.63; Ni 0.03 -0.61 -5.63; Ni 0.05 4.90 3.09; Ni -0.05 4.90 -3.10; Ni -0.04 -5.38 2.73; Ni 0.04 -5.39 -2.74; Si -3.48 -1.91 4.89; Si 3.48 -1.91 -4.90; Ni 0.00 -6.49 0.00; Ni 2.52 -0.03 5.98; Ni -2.52 -0.03 -5.99; Ni -2.60 -0.02 5.98; Ni 2.60 -0.02 -5.99; Ni -2.52 2.64 5.64; Ni 2.52 2.64 -5.64; Ni 2.61 2.64 5.63; Ni -2.61 2.64 -5.64; Ni 0.05 3.22 6.00; Ni -0.04 3.22 -6.01; Ni 0.04 -3.28 5.99; Ni -0.04 -3.28 -5.99; Si -0.92 1.27 6.75; Si 0.92 1.27 -6.76; Si 0.90 -5.16 4.86; Si -0.90 -5.16 -4.87; Si -1.63 -1.96 6.75; Si 1.63 -1.97 -6.75; Si 0.92 -0.35 7.71; Si -0.91 -0.36 -7.72; Si 3.47 -1.98 6.75; Si -3.47 -1.98 -6.76; Ni -0.04 5.89 5.65; Ni 0.04 5.88 -5.66; Si 1.65 2.90 7.71; Si -1.65 2.89 -7.72; Si -0.92 -5.22 6.76; Si 0.92 -5.22 -6.76; Si 1.65 -3.60 7.71; Si -1.65 -3.60 -7.72; Ni -0.04 -2.30 8.48; Si -4.19 -0.35 7.72; Ni 0.04 -2.30 -8.49; Si 4.20 -0.36 -7.73; Ni -2.51 0.95 8.48; Ni 2.51 0.94 -8.49; Ni 2.60 0.94 8.48; Ni -2.60 0.94 -8.49; Ni 0.04 1.53 8.82; Ni -0.04 1.53 -8.82; Ni 2.52 -1.71 8.82; Ni -2.52 -1.71 -8.83; Ni -2.59 -1.71 8.82; Ni 2.59 -1.71 -8.82; Ni -0.03 4.19 8.49; Ni 0.04 4.19 -8.50; Si -0.90 -0.41 9.60; Si 0.91 -0.42 -9.61; Ni 0.04 -4.96 8.82; Ni -0.04 -4.96 -8.83; Si -1.65 2.83 9.60; Si 1.65 2.83 -9.61; Si -1.65 -3.66 9.61; Si 1.65 -3.67 -9.61; Si 4.20 -0.42 9.61; Si -4.20 -0.42 -9.61; Si 1.63 1.19 10.55; Si -1.62 1.19 -10.56; Si 0.93 -2.05 10.56; Si -0.93 -2.05 -10.56; Si -3.48 1.19 10.55; Si 3.49 1.19 -10.56; Si 0.94 4.44 10.56; Si -0.93 4.44 -10.56; Ni -0.04 2.51 11.31; Ni 0.04 2.51 -11.32; Ni -2.51 -0.73 11.31; Ni 2.52 -0.74 -11.32; Ni 2.60 -0.74 11.31; Ni -2.59 -0.74 -11.32; Ni 0.06 -0.18 11.70; Ni -0.06 -0.18 -11.71; Ni -0.04 -3.98 11.31; Ni 0.04 -3.98 -11.32; Ni 2.50 3.06 11.70; Ni -2.49 3.06 -11.71; Ni -2.61 3.06 11.70; Ni 2.62 3.06 -11.71; Si -1.57 1.14 12.41; Si 1.57 1.14 -12.42; Si -0.99 -2.11 12.41; Si 0.99 -2.11 -12.42; Si 3.54 1.14 12.41; Si -3.54 1.14 -12.42; Si -0.99 4.39 12.41; Si 0.99 4.39 -12.42; Ni 0.06 6.31 11.70; Ni -0.06 6.31 -11.71; Si 1.68 -0.39 13.42; Si -1.68 -0.39 -13.43; Si 0.88 2.86 13.42; Si -0.88 2.86 -13.43; Si -3.43 -0.39 13.42; Si 3.43 -0.39 -13.43; Si 0.88 -3.63 13.42; Si -0.88 -3.63 -13.43; Ni 0.00 0.94 14.37; Ni 0.00 -1.66 14.37; Ni -2.55 1.58 14.37; Ni 2.56 1.58 14.37; Ni -2.55 -2.31 14.37; Ni 2.56 -2.31 14.37; Ni 0.00 4.83 14.37; Ni 0.00 -5.56 14.37"}, "run_times": ["relaxations with the learned potential PET-MAD, which propose the guest's sites, 3 runs (96 to 160 atoms): 103 to 260 s each on 16 vCPUs (AMD EPYC, Intel Xeon).", "r²SCAN relaxation, 12 runs (96 to 160 atoms): 98 to 502 s each on 8 vCPUs (AMD EPYC, AMD EPYC 9755, Intel Xeon, Intel Xeon 6975P-C).", "r²SCAN single point, with a search for lower electronic states, in the DFT code, 2 runs (96 atoms): 336 to 568 s each on 8 vCPUs (AMD EPYC).", "PBEsol stresses of the perfect crystal, for its lattice, in the DFT code (8 atoms): 54 s on 16 vCPUs (AMD EPYC).", "PBEsol single point, with a search for lower electronic states, in the DFT code, 2 runs (96 atoms): 165 to 212 s each on 8 vCPUs (AMD EPYC).", "RPBE stresses of the perfect crystal, for its lattice, in the DFT code (8 atoms): 49 s on 16 vCPUs (AMD EPYC).", "RPBE single point, with a search for lower electronic states, in the DFT code, 2 runs (96 atoms): 156 to 241 s each on 8 vCPUs (AMD EPYC).", "r²SCAN single point, with a search for lower electronic states, in the DFT code, 2 runs (160 atoms): 39 to 70 s each on one H200.", "r²SCAN single point, with a search for lower electronic states, in the DFT code, 6 runs (160 atoms): 43 to 91 s each on one H100.", "PBEsol single point, with a search for lower electronic states, in the DFT code, 3 runs (160 atoms): 22 to 36 s each on one H100.", "PBEsol single point, with a search for lower electronic states, in the DFT code, 2 runs (160 atoms): 21 to 27 s each on one H200.", "RPBE single point, with a search for lower electronic states, in the DFT code, 3 runs (160 atoms): 23 to 34 s each on one H100.", "RPBE single point, with a search for lower electronic states, in the DFT code, 2 runs (160 atoms): 23 to 34 s each on one H200.", "r²SCAN relaxation (160 atoms): 13 s on one H200.", "r²SCAN relaxation, 5 runs (160 atoms): 15 to 29 s each on one H100."]}